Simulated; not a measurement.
{"formula": "KHf4CN4", "space_group": "R-3m", "property": "relaxed structure and formation energy", "method": {"name": "r²SCAN", "program": "dft", "known_error": "On compounds other than oxides and halides in our tests, it missed measured formation enthalpies by 0.06 eV per atom and volumes by 1.6% on average. Its competing phases and elements may have used any of our builds. Put on one zero, their energies agreed within 0.13 meV per atom in nine of ten, but about one magnetic run in fifty ended in another state."}, "notes": ["A learned potential took the relaxation's first steps, and DFT finished it. No distortion of lower symmetry was looked for, except any that an order of spins or orbitals brings, so the crystal may be unstable against one.", "The values with spin–orbit coupling rest on a further run, with no atom moved. All the others leave it out.", "The hull is built from a list of measured and predicted phases of these elements, in the same method. Most of those were relaxed by a learned potential and then loosely by DFT, which in a few left the potential's cell as it was.", "In our tests the cohesive energies of 22 transition metals missed by 0.4 eV per atom on average, and a compound carries its elements' errors in proportion.", "The states at the Fermi level are averaged over about 0.1 eV.", "A label such as Hf1 counts that element's sites, in the structure's order.", "The formation energy is relative to bcc K, hcp Hf, graphite and N₂ molecules.", "Our list of phases has no other structure of this formula, so none was compared."], "structure": {"cell": {"a": 3.248, "c": 43.108}, "sites": [["K", "3a", 0, 0, 0], ["Hf", "6c", 0, 0, 0.1967], ["Hf", "6c", 0, 0, 0.4055], ["C", "3b", 0, 0, 0.5], ["N", "6c", 0, 0, 0.1051], ["N", "6c", 0, 0, 0.2837]], "relaxed_in": "r²SCAN", "before_relaxation": {"source": "a calculated one, made by putting other elements into a structure from the Materials Project or the Crystallography Open Database and relaxing it with the learned potential PET-OMat", "space_group": "R-3m", "cell": {"a": 3.259, "c": 43.149}, "sites": [["K", "3a", 0, 0, 0], ["Hf", "6c", 0, 0, 0.1968], ["Hf", "6c", 0, 0, 0.4057], ["C", "3b", 0, 0, 0.5], ["N", "6c", 0, 0, 0.1052], ["N", "6c", 0, 0, 0.2836]]}}, "values": {"formation_energy_eV_per_atom": -1.588, "energy_above_hull_meV_per_atom": 6, "cohesive_energy_eV_per_atom": 6.89, "band_gap_eV": 0.0, "states_at_fermi_level_per_eV_per_atom": 0.09, "unenhanced_sommerfeld_coefficient_mJ_per_K2_per_mol_of_atoms": 0.21, "density_g_per_cm3": 10.39, "volume_Å3_per_atom": 13.13, "magnetic_order": "none", "formation_energy_with_spin_orbit_eV_per_atom": -1.585, "band_gap_with_spin_orbit_eV": 0.0, "states_at_fermi_level_with_spin_orbit_per_eV_per_atom": 0.09, "dimensions_of_bonding": 3, "is_polar": false, "nearest_neighbours_Å": {"Hf–N": 2.11, "Hf–C": 2.28, "K–N": 2.84}, "neighbours": {"K": "6 N at 2.84 Å", "Hf1": "3 C at 2.28 Å, 3 N at 2.32 Å and 12 Hf (3 at 3.20, 6 at 3.25 and 3 at 3.35 Å) [HfC₃N₃ octahedron]", "Hf2": "6 N (3 at 2.11 and 3 at 2.35 Å) and 9 Hf (6 at 3.25 and 3 at 3.35 Å) [HfN₆ octahedron, uneven bonds, angles 86 to 100°]", "C": "6 Hf at 2.28 Å", "N1": "6 Hf (3 at 2.32 and 3 at 2.35 Å)", "N2": "3 Hf at 2.11 Å and 3 K at 2.84 Å"}, "shortest_distances_of_other_pairs_Å": {"K–K": 3.25, "K–Hf": 3.63}, "lowest_mixture_of_other_formulas": [{"formula": "KHf2N3", "space_group": "P-3m1", "share_of_atoms": 0.6, "formation_energy_eV_per_atom": -1.611, "structure_is_from": "our own calculations"}, {"formula": "Hf2CN", "space_group": "I4_1/amd", "share_of_atoms": 0.4, "formation_energy_eV_per_atom": -1.568, "structure_is_from": "our own calculations"}], "energy_above_that_mixture_meV_per_atom": 6}, "notes_on_the_results": {"notes": ["Through its 3 C and 3 N, Hf1 shares edges with 12 Hf, and corners with 6 Hf (Hf–C/N–Hf 179 to 180°). Through its 6 N, Hf2 shares edges with 9 Hf, and corners with 3 Hf (Hf–N–Hf 179°). That count leaves out K.", "No lower state came from starting with parallel spins."]}, "run_times": {"relaxation_and_ground_state": ["r²SCAN single point, 5 runs (10 atoms): from 11 s (242 k-points, light settings) to 23 s (675 k-points) on 4 vCPUs (Intel Xeon), summing to 85 s.", "r²SCAN relaxation (10 atoms, 361 k-points, 6 steps): 6 s on 16 vCPUs (Intel Xeon).", "r²SCAN single point with band energies (10 atoms, 361 k-points, bands at 165 k-points): 13 s on 16 vCPUs (Intel Xeon).", "r²SCAN single point with density of states (10 atoms, 169 k-points, 1,352-point k-mesh for the density of states): 22 s on 4 vCPUs (Intel Xeon).", "r²SCAN+SOC single point with density of states (10 atoms, 169 k-points, 1,352-point k-mesh for the density of states): 17 s on 16 vCPUs (AMD EPYC).", "Together these used 17 vCPU-minutes."]}}